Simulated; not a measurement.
{"material": "amorphous SiO₂/largely crystalline HfO₂ with an oxide layer of 75% Ga and 25% Ti", "family": "dipole layers between amorphous silica and largely crystalline hafnia", "design": {"dopant": "Ga", "codopant": "Ti", "share": 25}, "added_cations_1e14_per_cm2": {"Ga": 5.44, "Ti": 1.81}, "method": "Learned potentials made this structure. NEP89 quenched the two films, and PET-MAD relaxed them, and then, with every mass set to 25 u, melted the middle of the stack at 5000 K, held it at 3200 K for 4.5 ps, cooled it to 1400 K in 9 ps and then to 100 K, and relaxed it. r²SCAN at 500 eV (PAW, Γ point, dipole correction) then relaxed it for up to 12 steps, towards 0.12 eV/Å. Atoms tagged 0 stayed where the potentials put them, and those tagged 2 moved as one body. The undoped stacks' and crystalline oxides' values were calculated beforehand in the DFT code, with the same PAW files. A threshold shift is the vacuum step of a blank, which is the same stack with a layer of HfO₂, less this stack's.", "check_against_measurements": "This method missed its check: for six elements, differences between mean shifts were 0.32 V off, where 0.25 was allowed and predicting no change gives 0.44. That supports a large change's direction, and not its size. The other quantities are unchecked. No measured shift was compared for Ga. Measured with Ti alone, in other stacks: about +0.25 V for 1 nm of its oxide (Maeng et al., Applied Physics Letters 96, 082905, 2010).", "limits": "There is no silicon channel, gate metal or fixed charge, and the layer was put at the interface by hand. The potentials have no explicit long-range electrostatics. PET-MAD's energies favour large dipoles more than r²SCAN's do, so it probably exaggerates differences between layers. The slab's free faces can set its gap. The melt's height is fixed by an assumed volume for each oxide, which the added thickness mostly repeats.", "note": "This is one small glass. Its step scatters from glass to glass by 0.6 to 1.2 V, depending on the layer, so only the mean of many is a prediction. A state's shares are as the DFT code divides it among the atoms, and another division would give other shares.", "zero_of_the_shifts": "The blank only adds HfO₂ to HfO₂, which should shift nothing, yet its vacuum step lies 0.26 ± 0.05 V from that of the stack with no layer, for an unknown cause. So the zero of these shifts is unsure by about that much, and those from the blank were mostly more negative than the measured ones.", "threshold_shift_of_all_cells_V": {"mean": 0.077, "standard_error": 0.066, "cells": 128, "mean_from_the_stack_with_no_layer": 0.342}, "r2SCAN": {"vacuum_step_hafnia_less_silica_eV": -1.428, "slab_gap_eV": 3.044, "highest_filled_state_shares": {"O": 0.95, "Si": 0.01, "Hf": 0.02, "Ti": 0.01, "Ga": 0.01}, "lowest_empty_state_shares": {"O": 0.2, "Si": 0.0, "Hf": 0.03, "Ti": 0.76, "Ga": 0.0}, "threshold_shift_V": -0.143, "largest_force_left_eV_per_angstrom": 0.235, "dopants": {"Ga": {"effective_coordination_number": 4.12, "oxygen_bond_angstrom": 1.864, "share_of_its_oxygens_on_Si": 0.57, "share_of_its_oxygens_on_Hf": 0.48}, "Ti": {"effective_coordination_number": 4.36, "oxygen_bond_angstrom": 1.888, "share_of_its_oxygens_on_Si": 0.3, "share_of_its_oxygens_on_Hf": 0.6}}, "Si_O_Si_bridges": 40, "oxygens_on_one_Si": 16, "O_O_bonds": 0}, "structure_from_the_learned_potentials": {"cell_angstrom": [10.5, 10.5, 29.0], "elements": "O Si Si O O Si Si O O Si O O O O O O Si Si O O O O O Si O O O O O Si O O Si Si Si O O O O O Si O Si O O Si O Si O O O O O O Si Si Si O Si O Si O O O O O Si Si Si O O O O O O O Hf O O Hf Hf O Hf O Hf O O Hf O O O Hf O O Hf O Hf O O Hf O O O O Hf O O O Hf Hf O O O Hf O Hf O Hf O O O Hf O Hf O Hf O O O Hf O O Hf O O Hf O Hf O O O Hf O O Ti O Ga O O Ga Ga O O Ga O O Ga O O Ti O O O O Ga", "tags": "011101101001001000001100111100000101100011010011010001100011010011011000122121121211212112122221111211222212211222212111211221121211122122112122111111111111111111111", "positions_angstrom": [[3.617, 1.126, 7.561], [9.358, 3.638, 16.252], [10.465, 1.917, 11.802], [7.94, 0.9, 10.313], [2.63, 7.328, 5.734], [5.157, 5.925, 12.933], [2.954, 1.712, 11.694], [6.095, 4.151, 5.971], [8.891, 6.139, 12.996], [1.507, 3.139, 6.357], [9.418, 0.23, 6.188], [4.33, 8.633, 11.094], [2.141, 4.634, 6.118], [0.182, 6.115, 6.18], [6.158, 2.896, 10.319], [10.441, 2.784, 6.025], [6.279, 2.517, 6.162], [1.749, 6.162, 6.51], [7.219, 9.412, 7.04], [8.988, 1.961, 8.111], [3.108, 0.174, 12.106], [9.58, 3.22, 11.999], [2.459, 2.173, 5.46], [8.832, 9.543, 7.141], [6.246, 4.697, 13.416], [5.435, 0.46, 10.886], [9.434, 7.757, 10.938], [5.257, 10.001, 13.343], [9.32, 8.074, 6.745], [2.61, 7.685, 8.83], [4.846, 8.746, 6.501], [6.202, 2.205, 7.76], [6.778, 5.261, 6.962], [8.944, 7.733, 12.462], [9.443, 6.507, 7.116], [10.474, 1.358, 10.264], [6.92, 1.875, 12.564], [1.699, 2.822, 7.952], [9.465, 6.393, 8.748], [7.808, 2.2, 5.71], [9.833, 10.123, 13.927], [5.498, 6.427, 11.376], [3.26, 8.761, 6.278], [1.363, 7.913, 9.919], [5.09, 1.649, 5.445], [9.194, 1.832, 6.486], [2.905, 1.763, 10.097], [4.581, 10.012, 11.895], [9.324, 9.931, 8.639], [0.405, 5.595, 10.841], [3.969, 6.852, 9.144], [2.619, 8.9, 7.755], [6.53, 4.688, 8.462], [0.382, 10.37, 15.132], [6.655, 1.526, 11.029], [3.077, 2.262, 8.588], [6.088, 8.315, 7.407], [6.265, 6.781, 6.917], [10.496, 6.906, 10.014], [1.548, 2.371, 12.246], [3.602, 1.123, 5.93], [3.961, 2.684, 12.564], [8.343, 5.433, 6.617], [1.749, 6.509, 8.118], [7.446, 8.266, 12.664], [10.132, 0.654, 12.721], [5.746, 3.326, 8.839], [9.218, 0.909, 9.333], [5.077, 7.52, 10.186], [5.972, 8.356, 9.04], [3.092, 10.142, 5.427], [4.138, 3.494, 8.688], [9.353, 0.457, 17.783], [0.286, 7.894, 21.549], [0.335, 9.646, 23.504], [1.404, 9.733, 19.797], [1.701, 9.644, 22.029], [1.675, 7.907, 17.939], [5.318, 6.99, 14.172], [6.95, 2.637, 22.047], [0.1, 7.913, 19.424], [5.538, 0.892, 21.559], [5.178, 0.467, 16.169], [1.313, 2.633, 19.863], [9.541, 4.388, 23.139], [7.214, 6.286, 15.944], [8.393, 9.641, 23.569], [0.104, 4.374, 19.393], [0.279, 2.794, 16.291], [8.061, 4.387, 21.761], [2.807, 3.302, 15.331], [6.949, 6.138, 22.047], [3.136, 9.642, 23.563], [8.395, 6.141, 23.569], [1.7, 2.643, 22.026], [6.63, 9.574, 19.939], [5.358, 7.843, 19.466], [9.373, 4.752, 17.47], [3.98, 1.368, 17.644], [6.953, 9.639, 22.043], [4.153, 9.549, 19.156], [4.153, 6.161, 19.676], [5.579, 2.637, 23.52], [5.534, 4.387, 21.561], [1.699, 6.144, 22.029], [2.816, 7.894, 21.745], [9.438, 6.091, 19.614], [8.064, 7.889, 21.756], [9.54, 7.89, 23.139], [5.188, 4.282, 19.465], [6.737, 6.294, 19.899], [5.535, 7.883, 21.56], [8.394, 2.637, 23.573], [9.542, 0.891, 23.138], [5.58, 6.136, 23.52], [2.621, 9.734, 17.86], [0.284, 4.392, 21.548], [5.174, 0.97, 19.447], [3.57, 9.78, 16.169], [8.343, 10.4, 14.494], [0.337, 2.643, 23.505], [2.528, 2.906, 17.236], [6.677, 2.426, 19.83], [4.283, 4.391, 23.141], [5.579, 9.64, 23.51], [2.771, 6.097, 18.219], [1.461, 6.171, 19.873], [2.818, 0.892, 21.743], [6.798, 4.405, 18.214], [4.283, 7.89, 23.141], [4.181, 2.629, 19.865], [6.654, 7.9, 17.894], [0.099, 0.924, 19.471], [2.814, 4.396, 21.745], [0.336, 6.141, 23.506], [7.988, 9.57, 18.372], [0.289, 0.897, 21.547], [4.284, 0.89, 23.14], [4.308, 7.129, 17.18], [9.375, 2.703, 19.326], [8.066, 0.89, 21.753], [7.961, 6.171, 18.174], [3.137, 2.642, 23.556], [3.137, 6.144, 23.56], [5.679, 7.432, 15.965], [8.21, 2.552, 16.62], [6.91, 9.5, 13.87], [6.227, 9.17, 15.641], [1.057, 4.737, 13.581], [10.416, 0.992, 16.412], [10.213, 4.88, 12.343], [1.451, 4.563, 17.864], [9.176, 7.941, 17.916], [7.766, 5.415, 14.38], [9.963, 8.585, 13.398], [6.46, 0.543, 17.807], [7.772, 2.778, 18.369], [5.425, 2.014, 15.063], [3.704, 5.254, 13.079], [2.563, 3.905, 13.618], [3.894, 4.328, 17.831], [9.363, 9.626, 19.855], [9.052, 4.253, 14.815], [1.408, 0.932, 17.698], [5.679, 2.786, 13.477]]}, "structure_after_r2SCAN": {"cell_angstrom": [10.5, 10.5, 29.0], "elements": "O Si Si O O Si Si O O Si O O O O O O Si Si O O O O O Si O O O O O Si O O Si Si Si O O O O O Si O Si O O Si O Si O O O O O O Si Si Si O Si O Si O O O O O Si Si Si O O O O O O O Hf O O Hf Hf O Hf O Hf O O Hf O O O Hf O O Hf O Hf O O Hf O O O O Hf O O O Hf Hf O O O Hf O Hf O Hf O O O Hf O Hf O Hf O O O Hf O O Hf O O Hf O Hf O O O Hf O O Ti O Ga O O Ga Ga O O Ga O O Ga O O Ti O O O O Ga", "tags": "011101101001001000001100111100000101100011010011010001100011010011011000122121121211212112122221111211222212211222212111211221121211122122112122111111111111111111111", "positions_angstrom": [[3.617, 1.126, 7.561], [8.952, 3.518, 15.598], [10.609, 1.847, 11.668], [8.069, 0.931, 10.383], [2.63, 7.328, 5.734], [4.884, 6.005, 12.762], [3.053, 1.774, 11.635], [6.095, 4.151, 5.971], [8.64, 6.249, 12.694], [1.507, 3.139, 6.357], [9.418, 0.23, 6.188], [4.4, 8.699, 11.14], [2.141, 4.634, 6.118], [0.182, 6.115, 6.18], [6.225, 2.902, 10.303], [10.441, 2.784, 6.025], [6.279, 2.517, 6.162], [1.749, 6.162, 6.51], [7.219, 9.412, 7.04], [8.988, 1.961, 8.111], [3.26, 0.285, 12.207], [9.609, 3.046, 11.91], [2.459, 2.173, 5.46], [8.832, 9.543, 7.141], [5.994, 4.827, 13.226], [5.569, 0.467, 10.898], [9.43, 7.908, 10.75], [5.43, 10.152, 13.387], [9.32, 8.074, 6.745], [2.61, 7.685, 8.83], [4.846, 8.746, 6.501], [6.202, 2.205, 7.76], [6.778, 5.261, 6.962], [8.937, 7.81, 12.254], [9.443, 6.507, 7.116], [10.598, 1.335, 10.125], [6.962, 1.937, 12.586], [1.699, 2.822, 7.952], [9.465, 6.393, 8.748], [7.808, 2.2, 5.71], [10.306, 9.915, 13.682], [5.442, 6.428, 11.263], [3.26, 8.761, 6.278], [1.396, 7.867, 9.95], [5.09, 1.649, 5.445], [9.194, 1.832, 6.486], [2.96, 1.649, 10.052], [4.702, 10.077, 11.927], [9.324, 9.931, 8.639], [0.24, 5.615, 10.926], [3.969, 6.852, 9.144], [2.619, 8.9, 7.755], [6.53, 4.688, 8.462], [0.763, 10.092, 14.993], [6.761, 1.566, 11.04], [3.077, 2.262, 8.588], [6.088, 8.315, 7.407], [6.265, 6.781, 6.917], [10.488, 6.899, 10.004], [1.623, 2.441, 12.117], [3.602, 1.123, 5.93], [4.013, 2.863, 12.328], [8.343, 5.433, 6.617], [1.749, 6.509, 8.118], [7.577, 8.618, 12.511], [10.603, 0.46, 12.505], [5.746, 3.326, 8.839], [9.267, 0.909, 9.308], [5.056, 7.572, 10.161], [5.972, 8.356, 9.04], [3.092, 10.142, 5.427], [4.138, 3.494, 8.688], [8.983, 0.318, 17.117], [-0.273, 7.812, 20.882], [-0.224, 9.563, 22.837], [0.906, 9.6, 19.114], [1.142, 9.562, 21.362], [1.28, 7.834, 17.223], [5.032, 7.216, 13.843], [6.391, 2.555, 21.381], [-0.353, 7.856, 18.744], [4.98, 0.81, 20.892], [5.041, 0.449, 15.537], [0.825, 2.556, 19.216], [8.982, 4.306, 22.473], [6.86, 6.472, 15.515], [7.835, 9.559, 22.902], [-0.44, 4.27, 18.714], [-0.186, 2.639, 15.514], [7.502, 4.305, 21.094], [2.543, 3.123, 15.076], [6.391, 6.056, 21.38], [2.578, 9.56, 22.897], [7.836, 6.059, 22.902], [1.142, 2.561, 21.36], [6.08, 9.567, 19.266], [4.771, 7.749, 18.826], [8.972, 4.66, 16.806], [3.56, 0.975, 16.864], [6.394, 9.557, 21.376], [3.604, 9.462, 18.508], [3.58, 6.085, 19.165], [5.021, 2.555, 22.853], [4.975, 4.304, 20.894], [1.141, 6.062, 21.362], [2.257, 7.812, 21.078], [8.921, 5.992, 18.981], [7.505, 7.807, 21.089], [8.981, 7.808, 22.472], [4.811, 4.293, 18.774], [6.144, 6.116, 19.219], [4.976, 7.801, 20.894], [7.835, 2.555, 22.906], [8.983, 0.808, 22.471], [5.022, 6.053, 22.853], [2.233, 9.647, 16.991], [-0.275, 4.31, 20.881], [4.697, 0.825, 18.794], [3.834, 9.256, 15.632], [8.875, 10.5, 14.299], [-0.222, 2.561, 22.838], [2.31, 2.774, 17.078], [6.084, 2.453, 19.239], [3.724, 4.309, 22.474], [5.02, 9.557, 22.843], [2.284, 6.017, 17.636], [0.916, 6.126, 19.208], [2.259, 0.809, 21.076], [6.39, 4.294, 17.511], [3.724, 7.808, 22.474], [3.594, 2.546, 18.821], [6.204, 7.868, 17.405], [-0.364, 0.807, 18.806], [2.255, 4.314, 21.078], [-0.223, 6.059, 22.839], [7.536, 9.492, 17.703], [-0.27, 0.815, 20.88], [3.725, 0.808, 22.473], [3.985, 7.042, 16.812], [8.85, 2.566, 18.628], [7.508, 0.808, 21.086], [7.494, 6.081, 17.539], [2.578, 2.56, 22.889], [2.578, 6.062, 22.894], [5.215, 7.749, 15.612], [7.753, 2.494, 15.92], [7.237, 9.784, 13.821], [6.554, 9.397, 15.516], [0.839, 4.72, 13.572], [10.067, 0.878, 15.78], [9.957, 4.791, 12.373], [1.051, 4.402, 17.325], [8.739, 7.862, 17.269], [7.492, 5.633, 14.056], [10.125, 8.39, 13.222], [6.149, 0.763, 17.306], [7.22, 2.574, 17.669], [5.152, 2.194, 14.812], [3.437, 5.367, 12.929], [2.366, 3.919, 13.493], [3.547, 4.421, 17.193], [8.856, 9.543, 19.218], [8.672, 4.28, 14.202], [1.049, 0.888, 17.191], [5.64, 2.961, 13.292]]}, "run_times": ["melt and quench of 2 cells with the learned potential PET-MAD, 64 runs (165 atoms): 2,139 to 5,651 s each on 4 vCPUs (AMD EPYC, Intel Xeon).", "r²SCAN relaxation, 128 runs (165 atoms): 107 to 778 s each on 16 vCPUs (AMD EPYC, Intel Xeon).", "HSE06 single point, 4 runs (165 atoms): 545 to 797 s each on 16 vCPUs (AMD EPYC)."]}